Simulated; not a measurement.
{"formula": "C24H40N2Si2", "space_group": "P-1", "property": "effective masses", "method": {"name": "r²SCAN+rVV10 without spin–orbit coupling or phonons, as the bare bands' conductivity masses, averaged over each edge's carriers at 300 K", "program": "The DFT code and BoltzTraP2 26.3.1"}, "notes": ["A carrier's mass is the harmonic mean over directions.", "The distance to the next band is the least at one k-point, among the states within 0.1 eV of the edge.", "A density-of-states mass gives the effective density of states at 300 K, and can lie under the conductivity mass where a band isn't parabolic.", "Values are capped at 50 mₑ. A heavier mass is only rough, and the interpolation's noise can make it far too light.", "Coordinates of k are in the reciprocal axes of the conventional cell.", "The remaining notes are on the crystal's structure and ground state.", "In a crystal of molecules, the gap in r²SCAN+rVV10 was typically 35 to 45% narrower than by G₀W₀ in our tests."], "values": {"electron_mass_mₑ": 8.6, "electron_masses_by_direction_mₑ": {"at 6° from [110]": 4.2, "along [1−10]": 9.5, "normal to the ab plane": "over 50"}, "electron_density_of_states_mass_mₑ": 6.6, "effective_density_of_conduction_states_at_300_K_per_cm3": 4.3e+20, "conduction_bottom_at": "Γ", "distance_to_the_next_conduction_band_eV": 0.48, "hole_mass_mₑ": 5.6, "hole_masses_by_direction_mₑ": {"at 5° from [110]": 2.1, "along [1−10]": 16, "normal to the ab plane": "over 50"}, "hole_density_of_states_mass_mₑ": 9.9, "effective_density_of_valence_states_at_300_K_per_cm3": 7.8e+20, "valence_top_at": "zone-boundary point k = (0, 0.5, −0.5)", "distance_to_the_next_valence_band_eV": 0.01}, "structure": {"cell": {"a": 6.939, "b": 7.547, "c": 12.827, "alpha": 96.33, "beta": 88.56, "gamma": 114.3}, "sites": [["N", "2i", 0.225, 0.442, 0.4758], ["H", "2i", 0.0275, 0.1586, 0.8751], ["H", "2i", 0.0514, 0.476, 0.8417], ["H", "2i", 0.0603, 0.4792, 0.2694], ["H", "2i", 0.0902, 0.6812, 0.5641], ["H", "2i", 0.0513, 0.3449, 0.1468], ["H", "2i", 0.0978, 1.0054, 0.6358], ["H", "2i", 0.0841, 0.7743, 0.3571], ["H", "2i", 0.1204, 0.0904, 0.1689], ["H", "2i", 0.1874, 0.9855, 0.0517], ["H", "2i", 0.1969, 0.6538, 0.0006], ["H", "2i", 0.3528, 0.8616, 0.3948], ["H", "2i", 0.2937, 0.9422, 0.7545], ["H", "2i", 0.3042, 0.4804, 0.0093], ["H", "2i", 0.3542, 0.9181, 0.8833], ["H", "2i", 0.3748, 0.3026, 0.8101], ["H", "2i", 0.3944, 0.7698, 0.7768], ["H", "2i", 0.456, 0.6072, 0.2955], ["H", "2i", 0.4348, 0.772, 0.5581], ["H", "2i", 0.4478, 0.4484, 0.1822], ["H", "2i", 0.4733, 0.7316, 0.0163], ["Si", "2i", 0.3171, 0.8953, 0.2084], ["C", "2i", 0.049, 0.1127, 0.3943], ["C", "2i", 0.0523, 0.2921, 0.4347], ["C", "2i", 0.0767, 0.4902, 0.1852], ["C", "2i", 0.1322, 0.9582, 0.1314], ["C", "2i", 0.2347, 0.083, 0.3958], ["C", "2i", 0.2395, 0.8945, 0.3516], ["C", "2i", 0.2952, 0.6412, 0.1591], ["C", "2i", 0.319, 0.6273, 0.0398], ["C", "2i", 0.4047, 0.4158, 0.4773], ["C", "2i", 0.4154, 0.2401, 0.4383], ["C", "2i", 0.4064, 0.9172, 0.8022], ["C", "2i", 0.4661, 0.5974, 0.2099]], "relaxed_in": "r²SCAN+rVV10", "starting_structure": "a measured one from the Crystallography Open Database"}, "ground_state": {"method": "r²SCAN+rVV10", "program": "dft", "energy_above_hull_meV_per_atom": 132, "magnetic_order": "none"}, "notes_on_the_results": {"notes": ["Electrons, whose edge lies at Γ: 4.16 mₑ at 6° from [110], 9.53 along [1−10] and 280 normal to the ab plane, with a harmonic mean of 8.60. Their density-of-states mass, with all bands and valleys, is 6.62 mₑ. At the edge's own wavevector, the next band lies 0.56 eV higher. Among the states within 0.1 eV of the edge, that vertical distance falls to about 0.48 eV.", "Holes, whose edge lies at the zone-boundary point k = (0, 0.5, −0.5): 2.12 mₑ at 5° from [110], 15.8 along [1−10] and 780 normal to the ab plane, with a harmonic mean of 5.59. Their density-of-states mass, with all bands and valleys, is 9.90 mₑ. At the edge's own wavevector, the next band lies 0.05 eV lower. Among the states within 0.1 eV of the edge, that vertical distance falls to about 0.01 eV.", "The remaining notes are on the crystal's structure and ground state.", "Its volume ends 5% smaller than in the measured structure from which it began. The calculation leaves out thermal and zero-point expansion."], "on_the_method": {"known_error": "We have no test on crystals of molecules or on bands as narrow as its electrons' and holes', whose masses depend strongly on the functional, and whose real carriers often hop as small polarons."}}, "run_times": {"this_property": ["r²SCAN+rVV10 single point with band energies, 6 runs (68 atoms, 18 k-points): from 5 s (bands at 1 k-point) to 39 s (bands at 320 k-points) on 16 vCPUs (AMD EPYC), summing to 2.8 min.", "BoltzTraP2, band interpolation and Boltzmann transport (68 atoms, 6 bands, 573 irreducible k-points): 7 s on 4 vCPUs (AMD EPYC).", "Together these used 45 vCPU-minutes."]}}